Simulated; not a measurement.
{"formula": "PdIrF6", "space_group": "R-3", "property": "Mössbauer parameters", "of": {"nucleus": "193Ir"}, "method": {"name": "r²SCAN", "program": "our DFT code", "known_error": "In our tests its isomer shifts missed 7 measured ones by 0.12 mm/s on average, of a range of 2.5, but none was in an alloy."}, "notes": ["The parameters are for atoms at rest. They are calculated with harder PAW data than usual. Velocities are for the γ ray of 73 keV. The splitting has the sign of eQVzz, for the ground level's tabulated quadrupole moment Q of +751 mb (Stone, IAEA, INDC(NDS)-0833, 2021).", "The hyperfine field rests on the calculated magnetic order, leaves out its orbital and dipolar parts, which can be as large, and isn't given as a value. It has hardly been tested at this nucleus, and may be several times off.", "The isomer shift is against Ir metal, from the density at the nucleus by a straight line that is fitted to the measured shifts of 7 sites. So few sites make the known error itself unsure, and five of them are complex ions, which we calculated in salts of our own choice. We have compared this nucleus's splitting with measurement in only one oxide, where they agreed.", "Spin–orbit coupling is left out, which can move the gradients at and beside Ir. In our tests it moved some heavy elements' by next to nothing, and Bi's in Bi₂Se₃ by over half.", "The gradients are those of the magnetic state, whose order, uneven filling of the orbitals or slight distortion can give a site a gradient or an asymmetry that the structure's symmetry forbids.", "In our repeats, our DFT code's and VASP's largest splittings of this nucleus differed by over a quarter in 8 of 34 crystals.", "The gradient at Ir depends on how its open d shell is filled, which spin–orbit coupling, left out here, can change. In our tests on four salts of Fe with nearly degenerate d orbitals, the splittings were mostly 1.6 to 3 times too large.", "The remaining notes are on the crystal's structure and ground state.", "The ground state's two gaps alone don't show whether spin–orbit coupling has inverted the bands.", "The magnetic orders were compared without spin–orbit coupling, which is strong on Ir, and can change which is lowest.", "r²SCAN can choose the wrong magnetic order, or give one to a crystal that really has none."], "caution": "The crystal's structure or ground state is in some doubt; see the notes after the results.", "structure": {"cell": {"a": 5.049, "c": 14.316}, "sites": [["Pd", "3a", 0, 0, 0], ["Ir", "3b", 0, 0, 0.5], ["F", "18f", -0.0168, 0.3441, 0.9128]], "relaxed_in": "r²SCAN", "starting_structure": "a calculated one from the Open Quantum Materials Database"}, "values": {"sites": {"Ir": {"isomer_shift_mm_per_s": -1.72, "contact_hyperfine_field_T": null}}}, "ground_state": {"method": "r²SCAN", "program": "our DFT code", "energy_above_hull_meV_per_atom": 0, "magnetic_order": "antiferromagnetic"}, "notes_on_the_results": {"notes": ["At Ir the calculation gives a contact hyperfine field of size 50.3 T.", "By Löwdin's projections, Ir's d orbitals hold 6.69 electrons, and dxy + dx²−y² − (dxz + dyz)/2 − dz² is −0.54, with z along the axis of Vzz. These counts move charge from anions to cations, so they compare only between sites with like neighbours, and to about 0.03 electron. A positive imbalance makes Vzz more positive, but uneven p orbitals, which aren't counted, often outweigh it.", "The remaining notes are on the crystal's structure and ground state.", "In its magnetic order, a distortion strains the crystal by up to 0.7% and shifts atoms by up to 0.02 Å, which is averaged out in the structure that is given.", "Without a U, the gap in r²SCAN of a compound with moments on an open d shell can be several times too narrow."]}, "run_times": {"this_property": ["Our DFT code, r²SCAN single point with electric field gradients (16 atoms, 192 k-points, spin-polarised, 800 eV cutoff): 69 s on 16 vCPUs (AMD EPYC).", "Our DFT code, r²SCAN single point (16 atoms, 192 k-points, spin-polarised): 63 s on 16 vCPUs (AMD EPYC).", "Together these used 35 vCPU-minutes."]}}